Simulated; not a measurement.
{"formula": "Y2IrCu2", "space_group": "C2/m", "property": "optical response and colour of a metal", "method": {"name": "r²SCAN", "program": "dft", "known_error": "In our tests on 21 metals, its reflectance near 633 nm missed the measured one by 4 percentage points in the median, but by 19 to 28 in copper, TiN and AuAl₂, and in an earlier test by 38 in VN."}, "notes": ["The spectrum is that of independent particles, without local fields or spin–orbit coupling. The free electrons' damping isn't calculated, but taken as 0.1 eV. The transitions between bands are smeared by 0.1 eV, and their lifetimes, which would smooth peaks and dips, are left out.", "A reflectance is a flat surface's at normal incidence, and the colour is that of its mirror reflection in daylight. They and ε are means over polarisations. The film is free-standing and has that mean ε, and the sunlight is AM1.5G. The sphere is far smaller than the wavelength, and a value for a range is a mean over photon energy.", "r²SCAN puts the filled d bands of Cu too high, so any transitions from them begin too low, in a true metal by some tenths of an eV.", "The lowest plasmon is taken as the first energy at which ε₁ rises through zero with an ε₂ under 2, or under 5 if that zero is sharp. The strongest peak of energy loss can lie far higher. Over 8 eV ε₁ often grazes zero, so the plasmon can be many eV wide, and another zero could have counted. Its energy hasn't been tested against measurement."], "values": {"unscreened_plasma_energy_of_free_electrons_eV": 3.22, "least_unscreened_plasma_energy_over_polarisations_eV": 2.64, "polarisation_of_plasmon_and_onset": "in the direction in which the crystal conducts best", "lowest_plasmon_eV": 13.03, "interband_onset_eV": null, "reflectance_percent": {"450 nm": 53, "550 nm": 52, "633 nm": 56, "650 nm": 56}, "permittivity_at_633_nm": {"ε1": -2.7, "ε2": 19}, "interband_ε2": {"0.5 eV": 68, "0.75 eV": 48, "1 eV": 30, "1.25 eV": 25, "1.5 eV": 25, "2 eV": 18, "3 eV": 13, "5 eV": 6.3}, "plasmonic_quality_−ε1/ε2_at_633_nm": 0.14, "colour_CIELAB": {"L*": 78, "a*": 3, "b*": 0, "C*": 3}, "sunlight_absorbed_by_an_opaque_piece_percent": 42, "daylight_through_a_10_nm_film_percent": 26, "width_of_hyperbolic_range_eV": 0.0, "absorption_of_a_small_sphere_in_water_um2_per_um3": {"400 to 700 nm": 16, "700 to 1350 nm": 5.5}, "mean_interband_ε2_from_800_to_2500_nm": 36}, "structure": {"cell": {"a": 9.96, "b": 4.027, "c": 10.746, "beta": 113.48}, "sites": [["Y", "4i", 0.0162, 0, 0.3414], ["Y", "4i", 0.1985, 0, 0.1239], ["Ir", "4i", 0.2848, 0, 0.6773], ["Cu", "4i", 0.3579, 0, 0.4501], ["Cu", "4i", 0.4823, 0, 0.1076]], "relaxed_in": "r²SCAN", "starting_structure": "a calculated one from the Alexandria database"}, "ground_state": {"method": "r²SCAN", "program": "dft", "energy_above_hull_meV_per_atom": 77, "magnetic_order": "none"}, "notes_on_the_results": {"notes": ["The free electrons' plasma energy is 3.22 eV (3.8 along b, 3.1 along c and 2.6 perpendicular to the bc plane). The plasmon is given for light polarised in the direction in which the crystal conducts best. That polarisation's ε₁ first rises through zero at 1.20 eV, but with an ε₂ of 23 that is too damped to count as a plasmon. The lowest zero that is sharp, or has little loss, is the plasmon at 13.03 eV.", "For light polarised in the direction in which the crystal conducts best, the ε₂ of the transitions between bands is already over 1 at 0.3 eV, the lowest energy that is looked at, so no onset is given. A clear window, in which it stays under 1 just above the plasmon, is looked for only where the plasmon lies under 5 eV.", "At 633 nm, by axis, ε is −5.3 + 21i along b, −4.0 + 19i at 52° from c and 1.1 + 17i at 28° from a. Depending on the polarisation, the reflectance runs from 50 to 60%, a contrast of 10 points.", "The absorption of a small sphere of it in water has no strong, clear peak between 0.5 and 5 eV, but rises to 81 μm² per μm³ by 5 eV. The sphere's plasmon needs ε₁ near −3.5 and a small ε₂.", "From 1.06 eV to 3.02 eV, ε₁ is negative for one polarisation and positive for another, and that is the widest of several such stretches. But to count as hyperbolic it has to be larger in size than ε₂ in both, and no such range is 0.05 eV wide. Within that stretch it comes nearest at 2.32 eV, where ε is −3.9 + 16i along b and 3.7 + 16i at 26° from a."]}, "run_times": {"this_property": ["r²SCAN single point with independent-particle optics (10 atoms, 405 k-points, 167 bands, k·p interpolation between the k-points): 1.9 min on 16 vCPUs (Intel Xeon)."]}}